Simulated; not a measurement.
{"series": "Ions by the loss of X from Mo(NH2)X2, in the gas", "what_changes": "the ligand X", "about": "These values are gathered from the members' own records, and the series may have further members that aren't given here. A pair of members is compared in the methods that have both. The methods disagree on it if two put it in opposite orders, each by more than any stated margin, and it's otherwise too close to tell if one is within that margin. Signs are counted likewise. A percentage is null where the mean size is within the margin. Agreement between methods doesn't show that they're right.", "quantities": [{"quantity": "the threshold at 0 K of dissociative attachment, with the electron on what is lost, in eV", "methods_and_checks": ["A threshold is the least energy that an electron has to bring for the parts at rest, with no barrier or resonance calculated, and a negative one means that the step gives out energy. Single points in PySCF, in a triple-zeta basis with diffuse functions (quadruple zeta for CCSD(T)), on ωB97X-D3(BJ) structures, with a shared spin–orbit shift and, unless the value is vertical, zero-point energy. A member may never have been made. Each ion has the lowest form that any start reached. Other isomers weren't searched for, and may lie lower. Thresholds of attachment aren't checked against measurements."], "members": [{"member": "e⁻ + MoCp2(NH2) → MoCp(NH2) + Cp⁻ (X = Cp)", "ωB97M-V": 1.73, "PBE0-D3(BJ)": 1.66, "r²SCAN-D4": 1.66, "B2GP-PLYP-D3(BJ)": 1.9}, {"member": "e⁻ + MoF2(NH2) → MoF(NH2) + F⁻ (X = F)", "ωB97M-V": 2.19, "PBE0-D3(BJ)": 2.17, "r²SCAN-D4": 2.25, "B2GP-PLYP-D3(BJ)": 2.14, "CCSD(T)": 2.12}, {"member": "e⁻ + MoCl2(NH2) → MoCl(NH2) + Cl⁻ (X = Cl)", "ωB97M-V": 0.63, "PBE0-D3(BJ)": 0.67, "r²SCAN-D4": 0.68, "B2GP-PLYP-D3(BJ)": 0.72, "CCSD(T)": 0.64}], "agreement": {"margin": 0.05, "all methods": {"on_each_member's_sign": {"agree": 3, "disagree": 0}, "on_each_pair's_order": {"agree": 3, "disagree": 0}}, "PBE0-D3(BJ) against ωB97M-V": {"on_each_member's_sign": {"agree": 3, "disagree": 0}, "on_each_pair's_order": {"agree": 3, "disagree": 0}, "mean_difference": -0.0167, "mean_absolute_difference_as_percent_of_the_mean_size": 2.9, "mean_absolute_difference_in_changes_between_members_as_percent_of_their_mean_size": 7.1}, "r²SCAN-D4 against ωB97M-V": {"on_each_member's_sign": {"agree": 3, "disagree": 0}, "on_each_pair's_order": {"agree": 3, "disagree": 0}, "mean_difference": 0.0133, "mean_absolute_difference_as_percent_of_the_mean_size": 4.0, "mean_absolute_difference_in_changes_between_members_as_percent_of_their_mean_size": 8.3}, "B2GP-PLYP-D3(BJ) against ωB97M-V": {"on_each_member's_sign": {"agree": 3, "disagree": 0}, "on_each_pair's_order": {"agree": 3, "disagree": 0}, "mean_difference": 0.07, "mean_absolute_difference_as_percent_of_the_mean_size": 6.8, "mean_absolute_difference_in_changes_between_members_as_percent_of_their_mean_size": 14.1}, "CCSD(T) against ωB97M-V": {"on_each_member's_sign": {"agree": 2, "disagree": 0}, "on_each_pair's_order": {"agree": 1, "disagree": 0}, "mean_difference": -0.03, "mean_absolute_difference_as_percent_of_the_mean_size": 2.8, "mean_absolute_difference_in_changes_between_members_as_percent_of_their_mean_size": 5.1}}}, {"quantity": "the threshold at 0 K of dissociative ionisation, in eV", "methods_and_checks": ["A threshold is the least energy that an electron has to bring for the parts at rest, with no barrier or resonance calculated, and a negative one means that the step gives out energy. Single points in PySCF, in a triple-zeta basis with diffuse functions (quadruple zeta for CCSD(T)), on ωB97X-D3(BJ) structures, with a shared spin–orbit shift and, unless the value is vertical, zero-point energy. A member may never have been made. Each ion has the lowest form that any start reached. Other isomers weren't searched for, and may lie lower. The check that follows covers only the members that are marked as within it. On 16 measured thresholds of dissociative ionisation (of halomethanes, three hydrides and three carbonyls), ωB97M-V is off by a mean of 0.25 eV (2.1%), which passes the limit of 3% that was set beforehand, as do its trends."], "members": [{"member": "e⁻ + MoCp2(NH2) → MoCp(NH2)⁺ + Cp + 2 e⁻ (X = Cp)", "ωB97M-V": 9.52, "PBE0-D3(BJ)": 9.29, "r²SCAN-D4": 9.25, "B2GP-PLYP-D3(BJ)": 9.75}, {"member": "e⁻ + MoF2(NH2) → MoF(NH2)⁺ + F + 2 e⁻ (X = F)", "ωB97M-V": 13.22, "PBE0-D3(BJ)": 13.11, "r²SCAN-D4": 13.16, "B2GP-PLYP-D3(BJ)": 13.2, "CCSD(T)": 13.21}, {"member": "e⁻ + MoCl2(NH2) → MoCl(NH2)⁺ + Cl + 2 e⁻ (X = Cl)", "ωB97M-V": 11.88, "PBE0-D3(BJ)": 11.85, "r²SCAN-D4": 11.84, "B2GP-PLYP-D3(BJ)": 11.87, "CCSD(T)": 11.86}], "agreement": {"margin": 0.05, "all methods": {"on_each_member's_sign": {"agree": 3, "disagree": 0}, "on_each_pair's_order": {"agree": 3, "disagree": 0}}, "PBE0-D3(BJ) against ωB97M-V": {"on_each_member's_sign": {"agree": 3, "disagree": 0}, "on_each_pair's_order": {"agree": 3, "disagree": 0}, "mean_difference": -0.123, "mean_absolute_difference_as_percent_of_the_mean_size": 1.1, "mean_absolute_difference_in_changes_between_members_as_percent_of_their_mean_size": 5.4}, "r²SCAN-D4 against ωB97M-V": {"on_each_member's_sign": {"agree": 3, "disagree": 0}, "on_each_pair's_order": {"agree": 3, "disagree": 0}, "mean_difference": -0.123, "mean_absolute_difference_as_percent_of_the_mean_size": 1.1, "mean_absolute_difference_in_changes_between_members_as_percent_of_their_mean_size": 6.2}, "B2GP-PLYP-D3(BJ) against ωB97M-V": {"on_each_member's_sign": {"agree": 3, "disagree": 0}, "on_each_pair's_order": {"agree": 3, "disagree": 0}, "mean_difference": 0.0667, "mean_absolute_difference_as_percent_of_the_mean_size": 0.8, "mean_absolute_difference_in_changes_between_members_as_percent_of_their_mean_size": 6.8}, "CCSD(T) against ωB97M-V": {"on_each_member's_sign": {"agree": 2, "disagree": 0}, "on_each_pair's_order": {"agree": 1, "disagree": 0}, "mean_difference": -0.015, "mean_absolute_difference_as_percent_of_the_mean_size": 0.1, "mean_absolute_difference_in_changes_between_members_as_percent_of_their_mean_size": 0.7}}}, {"quantity": "the threshold at 0 K of dissociative attachment, with the electron on what remains, in eV", "methods_and_checks": ["A threshold is the least energy that an electron has to bring for the parts at rest, with no barrier or resonance calculated, and a negative one means that the step gives out energy. Single points in PySCF, in a triple-zeta basis with diffuse functions (quadruple zeta for CCSD(T)), on ωB97X-D3(BJ) structures, with a shared spin–orbit shift and, unless the value is vertical, zero-point energy. A member may never have been made. Each ion has the lowest form that any start reached. Other isomers weren't searched for, and may lie lower. Thresholds of attachment aren't checked against measurements."], "members": [{"member": "e⁻ + MoCp2(NH2) → MoCp(NH2)⁻ + Cp (X = Cp)", "note": "In the reference determinant of B2GP-PLYP-D3(BJ), MoCp(NH2)⁻ is a mixture of spins (⟨S²⟩ is 1.56, against 0.75 for a pure doublet), which makes B2GP-PLYP-D3(BJ) less sure. In B2GP-PLYP-D3(BJ), MoCp(NH2)⁻ slid away from the electronic state that it started in.", "ωB97M-V": 3.14, "PBE0-D3(BJ)": 3.13, "r²SCAN-D4": 3.01, "B2GP-PLYP-D3(BJ)": 3.62}, {"member": "e⁻ + MoF2(NH2) → MoF(NH2)⁻ + F (X = F)", "note": "The methods disagree on the spin of MoF(NH2)⁻: the sextet is lower in PBE0-D3(BJ) and r²SCAN-D4, by up to 0.07 eV. The relaxed MoF(NH2)⁻ is taken as the quartet in every method. In the reference determinant of B2GP-PLYP-D3(BJ), MoF(NH2)⁻ is a mixture of spins (⟨S²⟩ is 4.06, against 3.75 for a pure quartet), which makes B2GP-PLYP-D3(BJ) less sure.", "ωB97M-V": 4.7, "PBE0-D3(BJ)": 4.85, "r²SCAN-D4": 5.07, "B2GP-PLYP-D3(BJ)": 4.79, "CCSD(T)": 4.63}, {"member": "e⁻ + MoCl2(NH2) → MoCl(NH2)⁻ + Cl (X = Cl)", "note": "The quartet of MoCl(NH2)⁻ lies too close to its sextet to be sure of its spin.", "ωB97M-V": 3.08, "PBE0-D3(BJ)": 3.05, "r²SCAN-D4": 3.15, "B2GP-PLYP-D3(BJ)": 3.11, "CCSD(T)": 2.96}], "agreement": {"margin": 0.05, "all methods": {"on_each_member's_sign": {"agree": 3, "disagree": 0}, "on_each_pair's_order": {"agree": 2, "disagree": 1}}, "PBE0-D3(BJ) against ωB97M-V": {"on_each_member's_sign": {"agree": 3, "disagree": 0}, "on_each_pair's_order": {"agree": 3, "disagree": 0}, "mean_difference": 0.0367, "mean_absolute_difference_as_percent_of_the_mean_size": 1.7, "mean_absolute_difference_in_changes_between_members_as_percent_of_their_mean_size": 11.1}, "r²SCAN-D4 against ωB97M-V": {"on_each_member's_sign": {"agree": 3, "disagree": 0}, "on_each_pair's_order": {"agree": 2, "disagree": 1}, "mean_difference": 0.103, "mean_absolute_difference_as_percent_of_the_mean_size": 5.2, "mean_absolute_difference_in_changes_between_members_as_percent_of_their_mean_size": 30.9}, "B2GP-PLYP-D3(BJ) against ωB97M-V": {"on_each_member's_sign": {"agree": 3, "disagree": 0}, "on_each_pair's_order": {"agree": 3, "disagree": 0}, "mean_difference": 0.2, "mean_absolute_difference_as_percent_of_the_mean_size": 5.5, "mean_absolute_difference_in_changes_between_members_as_percent_of_their_mean_size": 27.8}, "CCSD(T) against ωB97M-V": {"on_each_member's_sign": {"agree": 2, "disagree": 0}, "on_each_pair's_order": {"agree": 1, "disagree": 0}, "mean_difference": -0.095, "mean_absolute_difference_as_percent_of_the_mean_size": 2.4, "mean_absolute_difference_in_changes_between_members_as_percent_of_their_mean_size": 3.1}}}]}